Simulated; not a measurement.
{"title": "Later ligand exchange, on hydroxylated rutile SnO₂(110), with 4.7 terminal OH and 4.7 bridging OH per nm²: first SnMe(NMe₂)₃ binds at O–H and loses NMe₂ as HNMe₂; and in this step the grafted group loses NMe₂ as HNMe₂ to another O–H", "sort": "later ligand exchange", "process": "Steps of this sort occur in a precursor's half-cycle of atomic layer deposition. These molecules and this surface are one of many combinations that were calculated for comparison, and need not be a working process.", "equation": "O–H* + O–SnMe(NMe₂)₂* → (O)₂SnMe(NMe₂)* + HNMe₂", "notation": "A star marks what is bound to the surface. The atoms before a grafted atom count the surface's hydrogens that its ligands have taken, and it may be bonded to more. Me is methyl and NMe₂ is dimethylamido.", "surface": "hydroxylated rutile SnO₂(110), with 4.7 terminal OH and 4.7 bridging OH per nm², carrying the product of O–H* + SnMe(NMe₂)₃ → O–SnMe(NMe₂)₂* + HNMe₂. Its Sn atom is bonded to one O and one OH of the face's own", "molecules": ["SnMe(NMe₂)₃, tris(dimethylamido)(methyl)tin", "HNMe₂, dimethylamine"], "series": [{"series": "on several surfaces: first SnMe(NMe₂)₃ binds at X–H and loses NMe₂ as HNMe₂; and in this step the grafted group loses NMe₂ as HNMe₂ to another X–H", "what_changes": "the surface", "here": "hydroxylated rutile SnO₂(110), with 4.7 terminal OH and 4.7 bridging OH per nm²"}, {"series": "on hydroxylated rutile SnO₂(110), with 4.7 terminal OH and 4.7 bridging OH per nm²: first a precursor of Sn binds at O–H and loses NMe₂ as HNMe₂; and in this step the grafted group loses NMe₂ as HNMe₂ to another O–H", "what_changes": "the rest of the precursor", "here": "SnMe(NMe₂)₃"}, {"series": "on hydroxylated rutile SnO₂(110), with 4.7 terminal OH and 4.7 bridging OH per nm²: SnMe(NMe₂)₃ loses one NMe₂ after another, the first as it arrives from the gas", "what_changes": "the number of ligands already lost", "here": 1}], "method": {"slab": "The slab was cut from the bulk crystal, with 4 trilayers, of which the lowest 2 are held. Water was split on it, at places that were sought with the learned potential PET-MAD and ranked in r²SCAN+rVV10. Its back has the same ending, which is held too. The cell has r²SCAN+rVV10's own lattice constants. Binding on this face changes with the number of layers. On the bare slab, split water is bound about 0.1 eV (6%) more weakly than with five or six. For this record DFT relaxed all but the 90 held atoms of the slab's 202 (Sn₄₉C₅H₃₈N₂O₁₀₈), in a periodic cell of 11.71 by 11.71 Å at 70° (1.29 nm²) that is 32.5 Å high.", "dft": "Plane-wave PAW DFT in our DFT code, with a cutoff of 540 eV (around which the plane waves fade out), the Γ point alone, Gaussian smearing of 0.01 eV and a dipole correction. Each gas is one molecule in a box, at the same cutoff. Structures were converged on r²SCAN+rVV10's own forces, to 0.03 eV/Å unless a doubt says otherwise, by our optimiser, in which a learned potential only chooses the next point. Each energy is then a single point with a search for lower electronic states, magnetic ones included. The values in HSE06-D3(BJ), rev-vdW-DF2 and RPBE are such single points on r²SCAN+rVV10's structures, and not those methods' own minima or saddles. RPBE has no dispersion term, so can put a state that dispersion binds, as it does a large adsorbed molecule, far too high.", "search": "Paths were searched with the potential PET-MAD (PET-MAD-S 1.6, learned from r²SCAN without spin), with D3(BJ) added. From 22 choices of reacting atoms it relaxed 288 poses with the bonds half made, tried to climb from 36 of them to saddles, and drove the bonds from 20 other starts, and found 29 paths, repeats included. The choices were of these sorts: at an OH bonded to two Sn, with that group's own hydrogen; at an OH bonded to one Sn, with that group's own hydrogen; at an OH bonded to two Sn, with the proton of a neighbour, an OH bonded to one Sn; at an OH bonded to one Sn, with the proton of a neighbour, an OH bonded to two Sn; at an O atom bonded to three Sn, with the proton of a neighbour, an OH bonded to two Sn; at an O atom bonded to three Sn, with the proton of a neighbour, an OH bonded to one Sn. A second learned potential made 177 further searches for saddles. The path that is given began as the second potential's proposal. 5 of the lowest paths were then tried in DFT. The record gives one that runs downhill from the gas if there is one, and otherwise the lowest, preferring those without side reactions. Each saddle has a negative curvature in DFT, and was followed down on both sides. A lower path, or another reaction altogether, may exist.", "zero_point_terms": "They are harmonic, from the vibrations of 13 atoms at and around the reacting bonds, with all the others held. Each is for r²SCAN+rVV10's own states, and needn't suit a method whose value is between others. None is given for a value whose free molecule isn't wholly among those atoms."}, "known_errors": ["This sort of step missed our check against measurements. Against 4 measured apparent activation energies, of silanes with silica's OH and of water with Al–CH₃, with zero-point terms added, r²SCAN+rVV10 was off by 0.27 eV on average (31% of their mean size), and too low in 2. On the same structures the error was 0.26 eV (30%) in HSE06-D3(BJ), 0.28 eV (33%) in rev-vdW-DF2, 0.48 eV (56%) in RPBE. Of 5 differences over 0.3 eV between those cases, r²SCAN+rVV10 had the right sign in 3, and was off by 0.45 eV (55%) on average. One reference was measured in supercritical CO₂, and one is our slope through two measured rates. No barrier of a metal precursor, or on a nitride, was checked. As a rough test of energies, one molecule's ligand exchanges in r²SCAN+rVV10 released this share of a whole cycle's measured heat, which includes the film's condensation: 72% for Al₂O₃.", "In 97 random steps of this kind, searched with one potential, a second search with twice the tries found a path more than 0.1 eV lower, or one with no barrier, in 16, where barriers averaged 0.9 eV. Three slower ones hadn't ended, and neither search can find a mechanism that wasn't among its routes.", "On our structures, mostly of non-metals, VASP's single points repeated 133 of r²SCAN+rVV10's barriers to 0.008 eV on average (1% of their mean size), and 159 reaction energies to 0.012 eV (1%). A finer k-mesh moved such values by under 0.01 eV on average (under 1%), and by 0.17 eV at most.", "Energies are electronic ones, extrapolated to no smearing, with no zero-point, thermal or entropy terms and no spin–orbit coupling. They hold for this slab and coverage, and the slab's size wasn't varied for this case."], "doubts": ["Some of these results are doubtful; see the notes after them."], "reacting_bonds": {"site_and_mechanism": "at an OH bonded to two Sn, with the proton of a neighbour, an OH bonded to one Sn", "bonds_to_form": ["H178–N186"], "bonds_to_break": ["O171–H178"], "bonds_free_to_break_or_stay": ["Sn180–N186"]}, "outcome": "One saddle was found on the path. The path's largest rise is from the path's end to the products apart.", "values": [{"quantity": "barrier"}, {"quantity": "reverse barrier"}, {"quantity": "largest rise", "definition": "Each method's own largest rise from one state to a later one, between the reactants and the products, among the states that it calculated. In r²SCAN+rVV10 it's from the path's end to the products apart.", "eV": {"r²SCAN+rVV10": 0.88, "HSE06-D3(BJ)": 0.78, "rev-vdW-DF2": 0.8, "RPBE": 0.32}, "agreement": "The slab's 3 methods with dispersion span 0.10 eV, or 11% of r²SCAN+rVV10's value."}, {"quantity": "reaction energy", "definition": "The energy of the products apart less that of the surface before the step. It's negative where the step releases energy. The surface after was relaxed from this path's end, and may not be in its lowest form.", "eV": {"r²SCAN+rVV10": 0.82, "HSE06-D3(BJ)": 0.74, "rev-vdW-DF2": 0.73, "RPBE": -0.16}, "agreement": "The slab's 3 methods with dispersion agree on the sign, and span 0.09 eV, or 11% of r²SCAN+rVV10's value. RPBE, without dispersion, has the opposite sign to r²SCAN+rVV10."}, {"quantity": "reaction energy before anything leaves", "definition": "The energy of the path's end less that of the surface before the step.", "eV": {"r²SCAN+rVV10": -0.07, "HSE06-D3(BJ)": -0.03, "rev-vdW-DF2": -0.07, "RPBE": -0.21}, "agreement": "The slab's 3 methods with dispersion agree on the sign, and span 0.04 eV. RPBE, without dispersion, has the same sign as r²SCAN+rVV10.", "zero_point_term_to_add_eV": {"r²SCAN+rVV10": 0.08}}, {"quantity": "desorption energy of what leaves", "definition": "The energy of the products apart less that of the path's end. It includes the surface's relaxation afterwards, and no barrier to it was searched for.", "eV": {"r²SCAN+rVV10": 0.88, "HSE06-D3(BJ)": 0.78, "rev-vdW-DF2": 0.8, "RPBE": 0.06}, "agreement": "The slab's 3 methods with dispersion agree on the sign, and span 0.10 eV, or 11% of r²SCAN+rVV10's value. RPBE, without dispersion, has the same sign as r²SCAN+rVV10."}], "states": {"about": "All of these are r²SCAN+rVV10's, unless a key names another method. An atom's number is its place in the cell, and a bonded neighbour is any atom within about 1.3 times the sum of the covalent radii, which at a saddle can be a mere contact. Energies count from the surface before the step, with any arriving gas far away. An imaginary wavenumber is from DFT's curvature along a direction that the optimiser's model gave, so its size is a lower limit. Stiff vibrations are the harmonic ones above 1300 cm⁻¹, of the atoms around the reacting bonds alone. A slab's gap and edges are those of the whole thin slab at its k-points, surface states and underside included, so they aren't the material's own. Where a molecule has no bound empty level, its LUMO is a state of its box. The dipole is the whole cell's, and is positive where its positive end is on top.", "in_order": [{"state": "the surface before the step", "is": "a minimum", "energy_eV": 0.0, "lengths_Å": {"H178–N186": 3.49, "O171–H178": 0.97, "Sn180–N186": 2.04}, "stiff_vibrations_per_cm": [3339, 3763], "bonded_neighbours_Å": {"O171": "H178 0.97, Sn142 2.01", "H178": "O171 0.97", "Sn180": "N186 2.04, N195 2.10, O161 2.14, O173 2.22, C181 2.16", "N186": "C185 1.45, C187 1.45, Sn180 2.04"}, "bader_charges_e": {"O171": -1.24, "H178": 0.59, "Sn180": 2.13, "N186": -1.22}, "gap_eV": {"r²SCAN+rVV10": 0.39, "HSE06-D3(BJ)": 1.15}, "band_edges_from_the_vacuum_eV": {"r²SCAN+rVV10": {"highest_filled": -5.01, "lowest_empty": -4.62}, "HSE06-D3(BJ)": {"highest_filled": -5.63, "lowest_empty": -4.47}}, "dipole_e_Å": 0.41}, {"state": "the path's start", "is": "a minimum", "energy_eV": 0.25, "lengths_Å": {"H178–N186": 1.8, "O171–H178": 1.0, "Sn180–N186": 2.12}}, {"state": "the saddle", "is": "a saddle", "energy_eV": 0.35, "lengths_Å": {"H178–N186": 1.62, "O171–H178": 1.03, "Sn180–N186": 2.14}, "angles_deg": {"O171–H178–N186": 159, "Sn180–N186–H178": 103}, "imaginary_wavenumber_per_cm": 689, "stiff_vibrations_per_cm": [1373, 1640, 2498], "bonded_neighbours_Å": {"O171": "H178 1.03, H166 1.20, Sn142 2.08", "H178": "O171 1.03", "Sn180": "N195 2.03, N186 2.14, O161 2.09, O173 2.29, C181 2.16", "N186": "C185 1.46, C187 1.47, Sn180 2.14"}, "bader_charges_e": {"O171": -1.28, "H178": 0.61, "Sn180": 2.12, "N186": -1.19}, "gap_eV": {"r²SCAN+rVV10": 0.69, "HSE06-D3(BJ)": 1.53}, "dipole_e_Å": 0.6, "other_bonds_since_the_reactants": "H166–O171 formed, and O162–H166 parted"}, {"state": "the path's end", "is": "a minimum", "energy_eV": -0.07, "lengths_Å": {"H178–N186": 1.04, "O171–H178": 1.76, "Sn180–N186": 2.38}, "stiff_vibrations_per_cm": [1326, 1561, 3107, 3274], "bonded_neighbours_Å": {"O171": "H166 0.99, Sn142 2.05", "H178": "N186 1.04", "Sn180": "N195 2.02, N186 2.38, O161 2.07, O173 2.13, C181 2.15", "N186": "H178 1.04, C187 1.47, C185 1.47, Sn180 2.38"}, "bader_charges_e": {"O171": -1.28, "H178": 0.46, "Sn180": 2.13, "N186": -1.14}, "gap_eV": {"r²SCAN+rVV10": 1.15, "HSE06-D3(BJ)": 2.03}, "dipole_e_Å": 1.05, "other_bonds_since_the_reactants": "H166–O171 formed, and O162–H166 parted"}, {"state": "the surface after the step", "is": "a minimum", "stiff_vibrations_per_cm": [3538], "bonded_neighbours_Å": {"O171": "H166 0.98, Sn142 2.03", "Sn180": "O161 1.99, O173 2.04, N195 2.01, C181 2.13"}, "bader_charges_e": {"O171": -1.25, "Sn180": 2.09}, "gap_eV": {"r²SCAN+rVV10": 1.27, "HSE06-D3(BJ)": 2.16}, "band_edges_from_the_vacuum_eV": {"r²SCAN+rVV10": {"highest_filled": -5.54, "lowest_empty": -4.27}, "HSE06-D3(BJ)": {"highest_filled": -6.21, "lowest_empty": -4.05}}, "dipole_e_Å": 0.66, "other_bonds_since_the_reactants": "H166–O171 formed, and O162–H166 parted"}, {"state": "the leaving gas", "is": "a molecule of C₂H₇N", "lengths_Å": {"H178–N186": 1.01}, "stiff_vibrations_per_cm": [1475, 3515], "bonded_neighbours_Å": {"H178": "N186 1.01", "N186": "H178 1.01, C185 1.45, C187 1.45"}, "bader_charges_e": {"H178": 0.34, "N186": -1.03}, "homo_lumo_gap_eV": {"r²SCAN+rVV10": 5.15, "HSE06-D3(BJ)": 5.6}}]}, "structures": {"about": "Positions in Å of the reacting groups and the atoms that hold them, with the vacuum along +z. The slab is periodic in its plane, so two bonded atoms may be printed a cell apart. The minima and saddles are r²SCAN+rVV10's.", "the path's start": "Sn142 3.28 6.47 18.51; O161 4.08 10.87 19.77; H166 1.95 8.23 20.14; O171 2.76 6.84 20.43; O173 5.73 8.69 20.53; H178 3.40 7.20 21.10; Sn180 4.34 10.09 21.71; C181 2.58 11.22 22.27; C185 4.90 7.52 23.34; N186 3.89 8.18 22.52; C187 2.60 8.13 23.21; H188 4.62 6.47 23.50; H189 5.89 7.53 22.87; H190 5.02 7.98 24.34; H191 1.82 8.60 22.60; H192 2.62 8.62 24.19; H193 2.32 7.08 23.36; N195 6.00 11.07 22.36", "the saddle": "Sn142 3.28 6.48 18.47; O161 4.09 10.86 19.77; H166 2.11 7.98 20.15; O171 2.73 6.99 20.41; O173 5.71 8.68 20.53; H178 3.35 7.33 21.17; Sn180 4.32 10.08 21.69; C181 2.58 11.22 22.27; C185 4.82 7.45 23.29; N186 3.82 8.15 22.48; C187 2.53 8.15 23.19; H188 4.51 6.41 23.44; H189 5.80 7.44 22.81; H190 4.95 7.91 24.28; H191 1.76 8.62 22.58; H192 2.58 8.67 24.16; H193 2.23 7.12 23.39; N195 5.99 11.00 22.39"}, "notes_on_the_results": {"doubts": ["By the path's end, O162–H166 parted too. The equation doesn't show that, and the energies include it."]}, "run_times": ["search for the lowest product with the learned potential PET-MAD and D3(BJ), 2 runs (202 to 212 atoms): 777 to 1,887 s each on 16 vCPUs (AMD EPYC).", "first guesses at the step's saddles with the learned potential PET-MAD and D3(BJ), 2 runs (202 to 212 atoms): 987 to 1,341 s each on 16 vCPUs (AMD EPYC).", "relaxations with a learned potential, and not DFT, 2 runs (192 to 202 atoms): 23 to 81 s each on one shared H100.", "checks of the proposed structures with the learned potential PET-MAD and D3(BJ), 3 runs (202 to 212 atoms): 118 to 1,082 s each on 8 vCPUs (AMD EPYC).", "r²SCAN+rVV10 relaxation in our DFT code, with the learned potential PET-MAD choosing the steps, 11 runs (180 to 202 atoms): 51 to 805 s each on 16 vCPUs (AMD EPYC, Intel Xeon).", "r²SCAN+rVV10 single point in our DFT code, with a search for lower electronic states, 16 runs (180 to 202 atoms): 71 to 1,141 s each on 16 vCPUs (AMD EPYC, AMD EPYC 9755, Intel Xeon, Intel Xeon Platinum 8259CL).", "r²SCAN+rVV10 relaxation of a molecule in our DFT code, with the learned potential PET-MAD choosing the steps (32 atoms): 41 s on 16 vCPUs (Intel Xeon).", "r²SCAN+rVV10 single point of a molecule in our DFT code, with a search for lower electronic states (32 atoms): 67 s on 16 vCPUs (Intel Xeon).", "relaxations with the learned potential PET-MAD and D3(BJ), 2 runs (192 to 202 atoms): 147 to 284 s each on 16 vCPUs (AMD EPYC).", "search for the step's paths with the learned potential PET-MAD and D3(BJ) (202 atoms): 7,410 s on 16 vCPUs (Intel Xeon).", "searches for saddles and their ends with a learned potential, and not DFT, 3 runs (202 atoms): 46 to 473 s each on one shared H100.", "turning groups about their bonds, with no energies: 4 s on 4 vCPUs (AMD EPYC).", "r²SCAN+rVV10 search for saddles and their ends in our DFT code, with the learned potential PET-MAD choosing the steps (202 atoms): 5,769 s on 16 vCPUs (AMD EPYC).", "r²SCAN+rVV10 relaxation of a molecule in our DFT code, with the learned potential PET-MAD choosing the steps, 2 runs (10 atoms): 26 to 29 s each on 8 vCPUs (AMD EPYC).", "r²SCAN+rVV10 single point of a molecule in our DFT code, with a search for lower electronic states, 2 runs (10 atoms): 22 to 33 s each on 8 vCPUs (AMD EPYC, AMD EPYC 9755).", "rev-vdW-DF2 single point of a molecule in our DFT code, with a search for lower electronic states (10 atoms): 19 s on 8 vCPUs (AMD EPYC 9755).", "RPBE single point of a molecule in our DFT code, with a search for lower electronic states (10 atoms): 14 s on 8 vCPUs (AMD EPYC 9755).", "HSE06-D3(BJ) single point of a molecule in our DFT code, with a search for lower electronic states (10 atoms): 32 s on 8 vCPUs (AMD EPYC 9755).", "rev-vdW-DF2 single point in our DFT code, with a search for lower electronic states (202 atoms): 329 s on 16 vCPUs (Intel Xeon).", "RPBE single point in our DFT code, with a search for lower electronic states (202 atoms): 136 s on 16 vCPUs (AMD EPYC 9755).", "HSE06-D3(BJ) single point in our DFT code, with a search for lower electronic states (202 atoms): 20 s on one H100.", "rev-vdW-DF2 single points on 3 structures in our DFT code, with a search for lower electronic states (202 atoms): 434 s on 16 vCPUs (AMD EPYC 9755).", "RPBE single points on 3 structures in our DFT code, with a search for lower electronic states (202 atoms): 327 s on 16 vCPUs (Intel Xeon 6975P-C).", "HSE06-D3(BJ) single points on 3 structures in our DFT code, with a search for lower electronic states (202 atoms): 81 s on one H100.", "r²SCAN+rVV10 force constants by finite differences in our DFT code, 4 runs (192 to 202 atoms): 1,377 to 1,510 s each on 16 vCPUs (Intel Xeon).", "r²SCAN+rVV10 force constants by finite differences in our DFT code (10 atoms): 92 s on 8 vCPUs (AMD EPYC 9755)."]}